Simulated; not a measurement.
{"formula": "IrAuZn", "space_group": "P4/nmm", "property": "plasma frequency and Fermi velocity", "method": {"name": "r²SCAN", "program": "The DFT code and BoltzTraP2 26.3.1", "known_error": "In our tests on 28 metals, its plasma frequencies missed the measured ones by 13% in the median and were mostly too high, most of all in the magnets Fe and FeSn, at 1.7 and 2.6 times the measured."}, "notes": ["BoltzTraP2 interpolated the bands from 225 irreducible k-points. The sums over the Fermi surface are at 300 K, without spin–orbit coupling. The plasma frequency is Drude's, unscreened. All electrons are taken to have one mean free path λ, which isn't calculated. Correlations that make electrons heavier are left out."], "values": {"plasma_frequency_eV": 5.69, "rms_fermi_velocity_1e5_m_per_s": 5.44, "resistivity_times_mean_free_path_1e-16_ohm_m2": 10.4, "lowest_plasma_frequency_eV": 3.69, "highest_plasma_frequency_eV": 6.46, "resistivity_times_mean_free_path_along_best_axis_1e-16_ohm_m2": 8.31, "resistivity_times_mean_free_path_along_worst_axis_1e-16_ohm_m2": 21.5}, "structure": {"origin_choice": 2, "cell": {"a": 2.775, "c": 11.774}, "sites": [["Ir", "2c", 0.25, 0.25, 0.0769], ["Au", "2c", 0.25, 0.25, 0.3992], ["Zn", "2c", 0.25, 0.25, 0.768]], "relaxed_in": "r²SCAN", "starting_structure": "a calculated one from the Alexandria database"}, "ground_state": {"method": "r²SCAN", "program": "dft", "energy_above_hull_meV_per_atom": 26, "magnetic_order": "none"}, "notes_on_the_results": {"notes": ["The plasma frequency is 6.46 eV in the ab plane and 3.69 along c, with a root mean square of 5.69. On their own k-mesh, these sums have 0.63 states per eV and atom at the Fermi level.", "The resistivity times λ is 8.31 × 10⁻¹⁶ Ω m² in the ab plane and 21.5 along c, with a harmonic mean of 10.4."]}, "run_times": {"this_property": ["r²SCAN single point with band energies, 3 runs (6 atoms, 484 k-points): from 13 s (bands at 98 k-points) to 20 s (bands at 320 k-points) on 4 vCPUs (AMD EPYC), summing to 49 s.", "BoltzTraP2, band interpolation and Boltzmann transport, 2 runs (6 atoms, 7 bands): 11 s (225 irreducible k-points) and 13 s (98 irreducible k-points) on 4 vCPUs (AMD EPYC).", "Together these used 4.9 vCPU-minutes."]}}